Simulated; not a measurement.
{"formula": "WMoIrPt", "space_group": "Pmmm", "property": "relaxed structure and formation energy", "method": {"name": "r²SCAN", "program": "dft", "known_error": "On alloys and other crystals with few anions or none in our tests, it missed measured formation enthalpies by 0.05 eV per atom and volumes by 1.5% on average. Its competing phases and elements may have used any of our builds. Put on one zero, their energies agreed within 0.13 meV per atom in nine of ten, but about one magnetic run in fifty ended in another state."}, "notes": ["A learned potential took the relaxation's first steps, and DFT finished it. No distortion of lower symmetry was looked for, except any that an order of spins or orbitals brings, so the crystal may be unstable against one.", "The values with spin–orbit coupling rest on a further run, with no atom moved. All the others leave it out.", "The hull is built from a list of measured and predicted phases of these elements, in the same method. Most of those were relaxed by a learned potential and then loosely by DFT, which in a few left the potential's cell as it was.", "In our tests the cohesive energies of 22 transition metals missed by 0.4 eV per atom on average, and a compound carries its elements' errors in proportion.", "The states at the Fermi level are averaged over about 0.1 eV.", "The formation energy is relative to bcc W, bcc Mo, fcc Ir and fcc Pt.", "Our list of phases has no other structure of this formula, so none was compared."], "structure": {"cell": {"a": 3.853, "b": 3.868, "c": 4.021}, "sites": [["W", "1a", 0, 0, 0], ["Mo", "1f", 0.5, 0.5, 0], ["Ir", "1d", 0.5, 0, 0.5], ["Pt", "1g", 0, 0.5, 0.5]], "relaxed_in": "r²SCAN", "before_relaxation": {"source": "a calculated one from the Alexandria database", "space_group": "Pmmm", "cell": {"a": 3.876, "b": 3.893, "c": 4.05}, "sites": [["W", "1a", 0, 0, 0], ["Mo", "1f", 0.5, 0.5, 0], ["Ir", "1d", 0.5, 0, 0.5], ["Pt", "1g", 0, 0.5, 0.5]]}}, "values": {"formation_energy_eV_per_atom": -0.283, "energy_above_hull_meV_per_atom": 42, "cohesive_energy_eV_per_atom": 6.88, "band_gap_eV": 0.0, "states_at_fermi_level_per_eV_per_atom": 0.51, "unenhanced_sommerfeld_coefficient_mJ_per_K2_per_mol_of_atoms": 1.19, "density_g_per_cm3": 18.48, "volume_Å3_per_atom": 14.98, "magnetic_order": "none", "formation_energy_with_spin_orbit_eV_per_atom": -0.276, "band_gap_with_spin_orbit_eV": 0.0, "states_at_fermi_level_with_spin_orbit_per_eV_per_atom": 0.52, "dimensions_of_bonding": 3, "is_polar": false, "nearest_neighbours_Å": {"Ir–Pt": 2.73, "W–Mo": 2.73}, "neighbours": {"W": "4 Mo at 2.73 Å, 4 Ir at 2.78 Å and 4 Pt at 2.79 Å [cuboctahedron]", "Mo": "4 W at 2.73 Å, 4 Pt at 2.78 Å and 4 Ir at 2.79 Å [cuboctahedron]", "Ir": "4 Pt at 2.73 Å, 4 W at 2.78 Å and 4 Mo at 2.79 Å [cuboctahedron]", "Pt": "4 Ir at 2.73 Å, 4 Mo at 2.78 Å and 4 W at 2.79 Å [cuboctahedron]"}, "shortest_distances_of_other_pairs_Å": {"W–W": 3.85, "Mo–Mo": 3.85, "Ir–Ir": 3.85, "Pt–Pt": 3.85}, "lowest_mixture_of_other_formulas": [{"formula": "WIr", "space_group": "Pmma", "share_of_atoms": 0.5, "formation_energy_eV_per_atom": -0.301, "structure_is_from": "the Materials Project"}, {"formula": "MoPt", "space_group": "Pmma", "share_of_atoms": 0.5, "formation_energy_eV_per_atom": -0.348, "structure_is_from": "the Materials Project"}], "energy_above_that_mixture_meV_per_atom": 42}, "notes_on_the_results": {"notes": ["No lower state came from starting with parallel or opposed spins."]}, "run_times": {"relaxation_and_ground_state": ["The learned potential PET-MAD, first guess at the structure, which DFT may not use (4 atoms): 11 s on 4 vCPUs (AMD EPYC).", "r²SCAN single point, 13 runs: from 4 s (4 atoms, 150 k-points, spin-polarised) to 33 s (8 atoms, 320 k-points, spin-polarised, light settings) on 4 vCPUs, summing to 2.9 min.", "r²SCAN relaxation (4 atoms, 588 k-points, 5 steps): 7 s on 4 vCPUs (AMD EPYC).", "r²SCAN relaxation (4 atoms, 3,456 k-points, 5 steps): 23 s on 16 vCPUs (Intel Xeon).", "r²SCAN single point with band energies (4 atoms, 686 k-points, bands at 569 k-points): 9 s on 4 vCPUs (AMD EPYC).", "r²SCAN single point with density of states (4 atoms, 2,662 k-points): 50 s on 4 vCPUs (Intel Xeon).", "r²SCAN+SOC single point with density of states (4 atoms, 2,662 k-points): 16 s on 16 vCPUs (AMD EPYC).", "Together these used 27 vCPU-minutes."]}}